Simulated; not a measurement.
{"formula": "Fr3LiPb4", "space_group": "Cmcm", "property": "electric field gradients and quadrupole couplings", "method": {"name": "r²SCAN", "program": "dft", "known_error": "In our tests on 74 crystals, 83 quadrupole couplings of various elements lay typically 10% from the measured ones, and within 25% four times in five, though small ones can be far off."}, "notes": ["The gradients are for atoms at rest. Vzz is the tensor's principal value of largest size. A coupling is the size of eQVzz/h, for the isotope's tabulated quadrupole moment Q (Stone, IAEA, INDC(NDS)-0833, 2021). A site's number counts its element's sites in the structure's order.", "Spin–orbit coupling is left out, which can move the gradients at and beside Pb. In our tests it moved some heavy elements' by next to nothing, and Bi's in Bi₂Se₃ by over half.", "The remaining notes are on the crystal's structure and ground state.", "Nearly all the compounds of Fr from which the hull is built are copies of like elements' compounds, so a missing competing phase is likelier than usual."], "caution": "The crystal's structure or ground state is in some doubt; see the notes after the results.", "structure": {"cell": {"a": 7.596, "b": 17.251, "c": 10.941}, "sites": [["Fr", "4c", 0, 0.2226, 0.25], ["Fr", "8f", 0, 0.3843, 0.5467], ["Li", "4a", 0, 0, 0], ["Pb", "8f", 0, 0.1599, 0.6108], ["Pb", "8g", 0.2071, 0.9679, 0.25]], "relaxed_in": "r²SCAN", "starting_structure": "a guess, made by putting other elements into another crystal's structure, with its cell estimated from like compounds, by learned potentials and a fit to DFT's volumes"}, "values": {"sites": {"Fr1": {"Vzz_1e21_V_per_m2": -5.58, "asymmetry": 0.01}, "Fr2": {"Vzz_1e21_V_per_m2": -11.5, "asymmetry": 0.26}, "Li": {"Vzz_1e21_V_per_m2": -0.145, "asymmetry": 0.01, "Vzz_axis": "at 33° to its shortest bond (to Pb)", "isotope": "7Li", "quadrupole_coupling_size_MHz": 0.14, "highest_NQR_line_MHz": 0.07}, "Pb1": {"Vzz_1e21_V_per_m2": 12.4, "asymmetry": 0.59}, "Pb2": {"Vzz_1e21_V_per_m2": 17.4, "asymmetry": 0.56}}}, "ground_state": {"method": "r²SCAN", "program": "dft", "energy_above_hull_meV_per_atom": 0, "magnetic_order": "none"}, "notes_on_the_results": {"notes": ["Among the atoms of Li, Vzz lies along 2 different directions.", "We haven't compared a gradient at Fr1, Fr2, Pb1 and Pb2 with measurement, so the known error doesn't cover it.", "The remaining notes are on the crystal's structure and ground state.", "Spin–orbit coupling narrows the gap in r²SCAN little, if at all. In our tests on such compounds of Pb, Bi or Po, that gap was typically 20 to 30% narrower than HSE06's, which may itself be too wide."]}, "run_times": {"this_property": ["r²SCAN single point with electric field gradients (16 atoms, 72 k-points): 44 s on 4 vCPUs (Intel Xeon)."]}}